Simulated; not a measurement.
{"formula": "C9H11CdCl2NO6", "space_group": "P-1", "property": "refractive index and optical absorption", "method": {"name": "r²SCAN+rVV10 by independent particles, moved to HSE06's gap, without excitons, local fields, phonons or spin–orbit coupling", "program": "dft", "known_error": "In our tests on three crystals of molecules or rare-gas atoms the refractive index was 6 to 9% too high, partly because their relaxed cells are denser than the measured ones."}, "notes": ["Local fields, which are strong in a molecule or a molecular ion, would lower the index most along its bonds, and can halve the birefringence, though they hardly changed a carbonate's.", "The onsets rest on HSE06's gap, which is too narrow in such crystals, and leave out excitons, which lower a real edge and so take back much of that error, or reverse it. In our two tests, that gap lay 0.3 and 0.4 eV above the measured edge of absorption.", "Coordinates of k are in the reciprocal axes of the conventional cell.", "The remaining notes are on the crystal's structure and ground state.", "In a crystal of molecules, the gap in r²SCAN+rVV10 was typically 35 to 45% narrower than by G₀W₀ in our tests."], "values": {"refractive_index_at_long_wavelengths": 1.72, "electronic_permittivity": 2.95, "refractive_index_at_589_nm": 1.76, "refractive_index_at_589_nm_by_polarisation": {"at 29° from c": 1.57, "at 21° from b": 1.81, "nearly perpendicular to the bc plane": 1.88}, "birefringence_at_long_wavelengths": 0.273, "birefringence_at_589_nm": 0.305, "abbe_number": 27, "onset_of_direct_absorption_at_1_per_μm_eV": 4.3, "onset_above_band_gap_eV": 0.05, "onset_of_direct_absorption_at_10_per_μm_eV": 4.56, "direct_absorption_at_589_nm_per_μm": 0, "efficiency_of_an_ideal_solar_cell_0.5_μm_thick_by_direct_absorption_percent": 0.0}, "structure": {"cell": {"a": 7.791, "b": 9.176, "c": 10.478, "alpha": 100.67, "beta": 102.99, "gamma": 113.54}, "sites": [["N", "2i", 0.0135, 0.3563, 0.2197], ["H", "2i", 0.002, 0.3144, 0.5353], ["H", "2i", 0.1085, 0.8907, 0.3137], ["H", "2i", 0.1505, 0.9926, 0.4896], ["H", "2i", 0.1878, 0.4861, 0.591], ["H", "2i", 0.1822, 0.2009, 0.9899], ["H", "2i", 0.2729, 0.7405, 0.1997], ["H", "2i", 0.3059, 0.2783, 0.8748], ["H", "2i", 0.3543, 0.9966, 0.4375], ["H", "2i", 0.3612, 0.4168, 0.0388], ["H", "2i", 0.3111, 0.315, 0.6427], ["H", "2i", 0.4771, 0.4186, 0.3655], ["Cd", "2i", 0.3088, 0.8433, 0.8323], ["C", "2i", 0.0537, 0.5009, 0.1933], ["C", "2i", 0.1011, 0.1661, 0.307], ["C", "2i", 0.1273, 0.4837, 0.8713], ["C", "2i", 0.164, 0.3312, 0.2807], ["C", "2i", 0.2112, -0.0049, 0.4054], ["C", "2i", 0.2463, 0.3081, 0.9547], ["C", "2i", 0.2446, 0.6252, 0.2243], ["C", "2i", 0.3611, 0.4472, 0.3174], ["C", "2i", 0.4036, 0.5985, 0.2881], ["O", "2i", 0.0726, 0.9398, 0.7309], ["O", "2i", 0.083, 0.3404, 0.8965], ["O", "2i", 0.1413, 0.371, 0.5942], ["O", "2i", 0.2521, 0.1505, 0.3754], ["O", "2i", 0.2958, 0.594, 0.8979], ["O", "2i", 0.4144, 0.2828, 0.6841], ["Cl", "2i", 0.2897, 0.7364, 0.5833], ["Cl", "2i", 0.3174, 0.9841, 0.0778]], "relaxed_in": "r²SCAN+rVV10", "starting_structure": "a measured one from the Crystallography Open Database"}, "ground_state": {"method": "r²SCAN+rVV10", "program": "dft", "energy_above_hull_meV_per_atom": 185, "magnetic_order": "none"}, "notes_on_the_results": {"notes": ["Every transition is moved up by 0.93 eV, which makes the least direct gap 4.27 eV, as in HSE06. That is also its band gap, to within 0.02 eV.", "The transition across r²SCAN+rVV10's least direct gap, at a point near k = (0.01, 0.42, −0.02), is weak: its Kane energy 2|p|²/m is 0.06 eV, as a mean over polarisations. The first transition at that point whose mean Kane energy is 1 eV or more lies 1.09 eV higher.", "Some polarisation reaches 1 per μm at 4.27 eV, and at 4.51 eV all of them do, a spread of 0.24 eV. The first polarisation lies nearly perpendicular to the ac plane and the last at 29° from c, 78° apart.", "Up to 11 eV, the mean ε₂, smoothed by 0.1 eV, has 5 peaks, of which the lowest in energy and the most prominent are 1.7 at 4.9 eV, 3.8 at 5.6 eV, 1.7 at 7.4 eV and 2.3 at 8.8 eV.", "The remaining notes are on the crystal's structure and ground state.", "Its volume ends 7% smaller than in the measured structure from which it began. The calculation leaves out thermal and zero-point expansion."]}, "run_times": {"this_property": ["HSE06 single point with band energies (60 atoms, 12 k-points, bands at 7 k-points): 43 s on 32 vCPUs (Intel Xeon).", "r²SCAN+rVV10 single point with independent-particle optics (60 atoms, 36 k-points, 272 bands, k·p interpolation between the k-points): 2.6 min on 16 vCPUs (Intel Xeon).", "r²SCAN+rVV10 single point with independent-particle optics (60 atoms, 36 k-points, 1 k-point for the optics, 86 empty bands): 47 s on 16 vCPUs (Intel Xeon).", "Together these used 77 vCPU-minutes."]}}